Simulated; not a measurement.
{"material": "amorphous Sc₀.₈Si₀.₂O₁.₆ on Ge", "family": "amorphous insulators on silicon, germanium and other cubic channels", "design": {"channel": "Ge", "host": "Sc", "guest": "Si", "share": 0.2, "nitrogen": 0}, "what": "one cell of amorphous Sc₀.₈Si₀.₂O₁.₆", "formula": "Sc32O64Si8", "method": "Quenched from the melt with the learned potential PET-MAD, which also gave the vibrations, and relaxed with its cell in r²SCAN (our DFT code). The gap with vibrations is from one snapshot, so its difference from the gap at rest is noisy. A gap is at Γ. It passes over one filled level for every 20 anions, and up to as many empty ones that are spread over fewer than ten atoms. Our DFT code is version 0.2.0, and VASP is version 6.6.1, in our patched build r10. PET-MAD gives forces in two ways, as the gradient of its energy and by a quicker direct prediction, which needn't agree with it. This cell was quenched with the gradient, and the glasses in the method's own check against measurements with the direct forces. The optical permittivity is from r²SCAN in VASP.", "check_against_measurements": {"summary": "This method failed its check, against internal photoemission from one group on 12 channels and photoemission from seven groups on silicon. Between channels, a change in the insulator's conduction edge over the channel's valence edge was 0.68 eV off (root mean square), where 0.5 was allowed and predicting no change gives 0.70. A change of insulator was 0.69 eV off for electrons, against 0.64, and 0.87 for holes, against 0.92. Without silica, both were about twice as far off as predicting no change. Against internal photoemission, the conduction edges of insulators other than silica lay 0.5 eV too low on silicon, on average, and 0.5 eV too high on germanium. Barriers for holes were 0.7 eV too high on average, and Al₂O₃'s and HfO₂'s on silicon 0.9 to 2.3 eV too high. Nine of the alloy channels weren't compared, SiGe among them. The channel's gap, which the barrier for electrons subtracts, is unchecked, as are the density, the permittivity and the bonds.", "properties": {}}, "caveats": ["By our own rule, a cell is partly crystallised if its cations' strongest Bragg peak is over half a perfect crystal's. Glassy ones have 0.15 to 0.4 of it, and some lie between.", "The hybrid's gaps of these glasses can miss those of real films by about 2 eV either way. Silica's is 9.9 eV against a measured 8.9 (Afanas'ev and Stesmans, 2000)."], "quench_ps": 13.8, "partly_crystallised": false, "density_g_cm3": 3.389, "optical_permittivity_zz": 3.687, "gap_ev": {"r2scan": 4.446, "hse06": 5.676, "dielectric_dependent_pbe0": 6.659, "dielectric_dependent_pbe0_with_vibrations": 6.483}, "cations": {"Sc": {"anions_around": 5.906, "median_bond_angstrom": 2.106}, "Si": {"anions_around": 4.0, "median_bond_angstrom": 1.629}}, "largest_force_left_ev_angstrom": 0.052, "structure_from_learned_potential": {"lattice_angstrom": [[10.95, 0.0, 0.0], [0.0, 10.95, 0.0], [0.0, 0.0, 10.95]], "sites_fractional": [["O", 0.9193, 0.4899, 0.4352], ["O", 0.744, 0.3724, 0.9511], ["Sc", 0.6547, 0.6752, 0.4378], ["O", 0.1733, 0.5234, 0.8569], ["Sc", 0.2612, 0.3338, 0.3169], ["Si", 0.0261, 0.2913, 0.2114], ["O", 0.9858, 0.3913, 0.9366], ["O", 0.5428, 0.7539, 0.0307], ["Si", 0.5444, 0.4718, 0.2634], ["O", 0.438, 0.1967, 0.0468], ["O", 0.4004, 0.5171, 0.9333], ["Si", 0.9887, 0.7473, 0.7633], ["Sc", 0.2356, 0.1699, 0.631], ["O", 0.6589, 0.5671, 0.846], ["O", 0.3708, 0.9744, 0.9751], ["Sc", 0.225, 0.935, 0.3663], ["Sc", 0.5031, 0.8808, 0.8891], ["O", 0.3428, 0.169, 0.3025], ["Sc", 0.7613, 0.3901, 0.486], ["O", 0.6289, 0.0007, 0.5987], ["Sc", 0.2852, 0.6563, 0.8224], ["Si", 0.3973, 0.4109, 0.826], ["Sc", 0.198, 0.9226, 0.8999], ["Sc", 0.0364, 0.3424, 0.5037], ["O", 0.7336, 0.1332, 0.0387], ["Sc", 0.3854, 0.7825, 0.5714], ["O", 0.0371, 0.9534, 0.0088], ["O", 0.9466, 0.6095, 0.8003], ["Si", 0.5649, 0.1128, 0.6748], ["O", 0.8747, 0.9759, 0.3865], ["O", 0.8174, 0.8761, 0.1235], ["Si", 0.1886, 0.6338, 0.2696], ["O", 0.5229, 0.3327, 0.8521], ["Sc", 0.6037, 0.2564, 0.0223], ["O", 0.8967, 0.847, 0.821], ["O", 0.5797, 0.0525, 0.355], ["Sc", 0.9273, 0.8434, 0.2751], ["Sc", 0.6893, 0.3841, 0.7666], ["O", 0.5036, 0.064, 0.8], ["O", 0.2671, 0.758, 0.2906], ["O", 0.9039, 0.128, 0.8702], ["Sc", 0.4883, 0.2113, 0.4149], ["Sc", 0.8485, 0.5385, 0.9475], ["O", 0.4798, 0.6432, 0.513], ["Sc", 0.0415, 0.4334, 0.7629], ["O", 0.6811, 0.2068, 0.6962], ["O", 0.738, 0.5997, 0.0944], ["Sc", 0.6844, 0.7628, 0.1603], ["O", 0.2955, 0.7648, 0.9637], ["O", 0.1058, 0.4964, 0.5956], ["O", 0.9698, 0.5842, 0.0776], ["O", 0.2965, 0.3044, 0.8011], ["Sc", 0.1187, 0.4945, 0.0277], ["Sc", 0.2994, 0.5082, 0.5415], ["O", 0.4947, 0.6002, 0.2029], ["O", 0.8631, 0.0202, 0.625], ["O", 0.5791, 0.3981, 0.1387], ["O", 0.1625, 0.0038, 0.2092], ["O", 0.0413, 0.6499, 0.2914], ["Sc", 0.7528, 0.0925, 0.4657], ["O", 0.0787, 0.262, 0.3446], ["O", 0.6609, 0.2538, 0.4236], ["O", 0.3988, 0.504, 0.7061], ["Sc", 0.3475, 0.0773, 0.1402], ["Sc", 0.5714, 0.5537, 0.0135], ["O", 0.3995, 0.9175, 0.4479], ["O", 0.6907, 0.737, 0.6056], ["O", 0.2033, 0.124, 0.0146], ["O", 0.2198, 0.5268, 0.3693], ["O", 0.2376, 0.6858, 0.5732], ["Sc", 0.0501, 0.6419, 0.4934], ["O", 0.8051, 0.712, 0.3137], ["Sc", 0.573, 0.618, 0.6904], ["Sc", 0.3753, 0.7391, 0.1283], ["O", 0.2409, 0.0476, 0.7709], ["Sc", 0.7528, 0.8849, 0.6961], ["O", 0.6529, 0.4748, 0.6078], ["Sc", 0.8777, 0.5495, 0.2392], ["O", 0.6811, 0.9125, 0.8623], ["O", 0.8778, 0.2376, 0.5072], ["O", 0.254, 0.3236, 0.5037], ["Sc", 0.8738, 0.2505, 0.9988], ["O", 0.4216, 0.9224, 0.2144], ["O", 0.9952, 0.1635, 0.1336], ["Sc", 0.8305, 0.9742, 0.9601], ["O", 0.4444, 0.7641, 0.7476], ["O", 0.446, 0.3948, 0.3456], ["O", 0.0722, 0.8391, 0.4039], ["O", 0.131, 0.7794, 0.7962], ["Si", 0.5032, 0.9288, 0.3395], ["O", 0.4512, 0.1716, 0.5937], ["O", 0.2355, 0.5968, 0.1356], ["Sc", 0.8912, 0.1912, 0.6987], ["O", 0.1483, 0.3568, 0.1553], ["O", 0.5933, 0.8119, 0.3295], ["Sc", 0.0024, 0.9494, 0.5289], ["O", 0.1636, 0.0384, 0.5139], ["O", 0.9726, 0.767, 0.6129], ["O", 0.0704, 0.2537, 0.6687], ["Si", 0.095, 0.0605, 0.0902], ["O", 0.6684, 0.5047, 0.3452], ["O", 0.9004, 0.3633, 0.1919], ["Sc", 0.3581, 0.1462, 0.8845], ["O", 0.8647, 0.3781, 0.7115]]}, "structure_after_r2scan": {"lattice_angstrom": [[10.975, -0.176, -0.151], [-0.176, 10.789, 0.018], [-0.151, 0.018, 11.126]], "sites_fractional": [["O", 0.9095, 0.49, 0.4363], ["O", 0.7509, 0.373, 0.9444], ["Sc", 0.6522, 0.6694, 0.4401], ["O", 0.1783, 0.5302, 0.8524], ["Sc", 0.2587, 0.3285, 0.3215], ["Si", 0.026, 0.2925, 0.2074], ["O", 0.9917, 0.3939, 0.9303], ["O", 0.5477, 0.7525, 0.0353], ["Si", 0.545, 0.4635, 0.2566], ["O", 0.4436, 0.2098, 0.0449], ["O", 0.4073, 0.5106, 0.9376], ["Si", 0.9854, 0.752, 0.7652], ["Sc", 0.2315, 0.178, 0.6373], ["O", 0.6604, 0.5682, 0.8469], ["O", 0.383, 0.9879, 0.9714], ["Sc", 0.2154, 0.9418, 0.3712], ["Sc", 0.5038, 0.8783, 0.8943], ["O", 0.3216, 0.1443, 0.305], ["Sc", 0.754, 0.3887, 0.4912], ["O", 0.6207, 0.9981, 0.5919], ["Sc", 0.2799, 0.6721, 0.8045], ["Si", 0.3994, 0.4127, 0.8264], ["Sc", 0.2014, 0.9342, 0.9105], ["Sc", 0.0304, 0.3438, 0.4999], ["O", 0.7368, 0.1341, 0.0344], ["Sc", 0.4017, 0.794, 0.5742], ["O", 0.0274, 0.9524, 0.0005], ["O", 0.9484, 0.6099, 0.8012], ["Si", 0.5633, 0.1111, 0.6681], ["O", 0.8746, 0.979, 0.3938], ["O", 0.8176, 0.884, 0.1287], ["Si", 0.1962, 0.6319, 0.274], ["O", 0.5214, 0.3255, 0.8459], ["Sc", 0.6143, 0.2619, 0.0197], ["O", 0.8896, 0.8446, 0.8205], ["O", 0.5771, 0.0518, 0.3416], ["Sc", 0.9325, 0.8611, 0.2792], ["Sc", 0.6898, 0.3848, 0.7638], ["O", 0.5075, 0.0585, 0.7918], ["O", 0.2642, 0.7662, 0.2901], ["O", 0.9001, 0.1275, 0.8648], ["Sc", 0.4805, 0.197, 0.4134], ["Sc", 0.8528, 0.5433, 0.9468], ["O", 0.4768, 0.6447, 0.515], ["Sc", 0.0417, 0.4398, 0.7587], ["O", 0.6815, 0.2065, 0.6922], ["O", 0.7474, 0.6054, 0.093], ["Sc", 0.6899, 0.7634, 0.1685], ["O", 0.3082, 0.7722, 0.9558], ["O", 0.1023, 0.5058, 0.5866], ["O", 0.9791, 0.5865, 0.0735], ["O", 0.2948, 0.3051, 0.7998], ["Sc", 0.1262, 0.4971, 0.0229], ["Sc", 0.2971, 0.5191, 0.5465], ["O", 0.4952, 0.5942, 0.2008], ["O", 0.8586, 0.0195, 0.6238], ["O", 0.5953, 0.402, 0.135], ["O", 0.0934, 0.9714, 0.2306], ["O", 0.0503, 0.6306, 0.2974], ["Sc", 0.7494, 0.09, 0.4653], ["O", 0.0717, 0.265, 0.3428], ["O", 0.6503, 0.2483, 0.4348], ["O", 0.4024, 0.5059, 0.7087], ["Sc", 0.3696, 0.0799, 0.1368], ["Sc", 0.575, 0.5607, 0.0126], ["O", 0.3984, 0.9192, 0.4363], ["O", 0.69, 0.7386, 0.6039], ["O", 0.2072, 0.0914, 0.052], ["O", 0.2461, 0.5258, 0.3668], ["O", 0.2562, 0.695, 0.605], ["Sc", 0.0214, 0.6422, 0.4881], ["O", 0.8121, 0.7107, 0.3151], ["Sc", 0.5734, 0.6187, 0.6923], ["Sc", 0.3768, 0.7344, 0.1249], ["O", 0.2401, 0.0576, 0.7817], ["Sc", 0.7471, 0.8869, 0.6987], ["O", 0.6512, 0.4778, 0.6086], ["Sc", 0.8837, 0.553, 0.2293], ["O", 0.6802, 0.9106, 0.8628], ["O", 0.8724, 0.2381, 0.5061], ["O", 0.2524, 0.326, 0.5056], ["Sc", 0.8802, 0.2506, 0.9912], ["O", 0.4296, 0.9132, 0.2017], ["O", 0.9953, 0.1639, 0.1278], ["Sc", 0.83, 0.9713, 0.9595], ["O", 0.4573, 0.7672, 0.7486], ["O", 0.4471, 0.3696, 0.3219], ["O", 0.0659, 0.8286, 0.4184], ["O", 0.1261, 0.7916, 0.8015], ["Si", 0.5014, 0.922, 0.3318], ["O", 0.4466, 0.1688, 0.5924], ["O", 0.2365, 0.6002, 0.1385], ["Sc", 0.8882, 0.1922, 0.6972], ["O", 0.1502, 0.3583, 0.1564], ["O", 0.5941, 0.8084, 0.3335], ["Sc", 0.9993, 0.9463, 0.5359], ["O", 0.1616, 0.0385, 0.5209], ["O", 0.9667, 0.7669, 0.6178], ["O", 0.0667, 0.2593, 0.6656], ["Si", 0.08, 0.0433, 0.1043], ["O", 0.6591, 0.4992, 0.3514], ["O", 0.9031, 0.3653, 0.1845], ["Sc", 0.3802, 0.1519, 0.8763], ["O", 0.8628, 0.3811, 0.7069]]}, "run_times": ["r²SCAN and HSE06 on the channel's crystal in our DFT code (8 atoms): 44 s on 16 vCPUs (Intel Xeon).", "melt and quench of the insulator on the channel with PET-MAD, 10 runs (234 atoms): 721 to 1,499 s each on 16 vCPUs (AMD EPYC, Intel Xeon).", "r²SCAN relaxation of the stack in our DFT code, 10 runs (234 atoms): 256 to 533 s each on 16 vCPUs (AMD EPYC, Intel Xeon).", "melt, quench and vibrations of the glass with PET-MAD, on its energy's gradient, 6 runs (104 atoms): 3,682 to 3,884 s each on 4 vCPUs (AMD EPYC).", "r²SCAN relaxation of the glass in our DFT code, 6 runs (104 atoms): 75 to 709 s each on 16 vCPUs (AMD EPYC, Intel Xeon).", "levels of the glass in our DFT code, once with HSE06 and twice with dielectric-dependent PBE0, 6 runs (104 atoms): 273 to 577 s each on 16 vCPUs (AMD EPYC, Intel Xeon)."]}